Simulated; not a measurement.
{"formula": "Ba2Ca2BiAsO", "space_group": "I4mm", "property": "electric field gradients and quadrupole couplings", "method": {"name": "r²SCAN+rVV10", "program": "dft", "known_error": "In our tests on 74 crystals, 83 quadrupole couplings of various elements lay typically 10% from the measured ones, and within 25% four times in five, though small ones can be far off."}, "notes": ["The gradients are for atoms at rest. Vzz is the tensor's principal value of largest size. A coupling is the size of eQVzz/h, for the isotope's tabulated quadrupole moment Q (Stone, IAEA, INDC(NDS)-0833, 2021, and for Bi arXiv:2503.19488). A site's number counts its element's sites in the structure's order. The gradients are calculated with harder PAW data than usual, which can change the gradients at elements other than Bi by about a tenth.", "Spin–orbit coupling is left out, which can move the gradients at and beside Bi. In our tests it moved some heavy elements' by next to nothing, and Bi's in Bi₂Se₃ by over half.", "The remaining notes are on the crystal's structure and ground state.", "The ground state's two gaps alone don't show whether spin–orbit coupling has inverted the bands.", "Without spin–orbit coupling, the gap in r²SCAN+rVV10 of a compound of Pb, Bi or Po can be far wider than the real one, as it is in PbTe and Bi₂Te₃.", "With spin–orbit coupling a gap in r²SCAN+rVV10 is usually too narrow, unless the bands are inverted, so it needn't be nearer the real one than the gap without."], "structure": {"cell": {"a": 4.805, "c": 17.483}, "sites": [["Ba", "2a", 0, 0, 0], ["Ba", "2a", 0, 0, 0.3368], ["Ca", "4b", 0, 0.5, 0.1577], ["Bi", "2a", 0, 0, 0.7905], ["As", "2a", 0, 0, 0.5391], ["O", "2a", 0, 0, 0.1545]], "relaxed_in": "r²SCAN+rVV10", "starting_structure": "a calculated one from the Open Quantum Materials Database"}, "values": {"sites": {"Ba1": {"Vzz_1e21_V_per_m2": -4.67, "asymmetry": 0.0, "isotope": "137Ba", "quadrupole_coupling_size_MHz": 26.6, "highest_NQR_line_MHz": 13.3}, "Ba2": {"Vzz_1e21_V_per_m2": 4.49, "asymmetry": 0.0, "isotope": "137Ba", "quadrupole_coupling_size_MHz": 25.6, "highest_NQR_line_MHz": 12.8}, "Ca": {"Vzz_1e21_V_per_m2": -4.14, "asymmetry": 0.04, "isotope": "43Ca", "quadrupole_coupling_size_MHz": 4.09, "highest_NQR_line_MHz": 0.876}, "Bi": {"Vzz_1e21_V_per_m2": 7.46, "asymmetry": 0.0, "Vzz_axis": "along c (towards a neighbouring Ba)", "isotope": "209Bi", "quadrupole_coupling_size_MHz": 76.2, "highest_NQR_line_MHz": 12.7}, "As": {"Vzz_1e21_V_per_m2": 0.79, "asymmetry": 0.0, "isotope": "75As", "quadrupole_coupling_size_MHz": 5.91, "highest_NQR_line_MHz": 2.96}, "O": {"Vzz_1e21_V_per_m2": 0.67, "asymmetry": 0.0, "isotope": "17O", "quadrupole_coupling_size_MHz": 0.413, "highest_NQR_line_MHz": 0.124}}}, "ground_state": {"method": "r²SCAN+rVV10", "program": "dft", "energy_above_hull_meV_per_atom": 13, "magnetic_order": "none"}, "notes_on_the_results": {"notes": ["By Löwdin's projections, Bi's p orbital along the axis of Vzz holds 1.37 electrons, and the two across it 1.34 each on average. These counts move charge from anions to cations, so they compare only between sites with like neighbours, and to about 0.03 electron. In our tests an imbalance of under 0.2 electron followed the gradient poorly."]}, "run_times": {"this_property": ["r²SCAN+rVV10 single point with electric field gradients (7 atoms, 243 k-points, 800 eV cutoff): 54 s on 4 vCPUs (AMD EPYC).", "r²SCAN+rVV10 single point (7 atoms, 243 k-points): 22 s on 4 vCPUs (AMD EPYC).", "Together these used 5.1 vCPU-minutes."]}}